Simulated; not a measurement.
{"formula": "Mg4AuBi", "space_group": "P4/mmm", "property": "electric field gradients and quadrupole couplings", "method": {"name": "r²SCAN", "program": "dft", "known_error": "These runs use's own PAW data, which differ from the ground state's."}, "notes": ["Spin–orbit coupling is left out, which can move the gradients at and beside Au and Bi. In our tests it moved some heavy elements' by next to nothing, and Bi's in Bi₂Se₃ by over half."], "caution": "Some of these results are doubtful; see the notes after them.", "values": {"sites": {"Mg": {"Vzz_1e21_V_per_m2": -1.11, "asymmetry": 0.81, "isotope": "25Mg", "quadrupole_coupling_size_MHz": 5.33, "highest_NQR_line_MHz": 1.45}, "Au": {"Vzz_1e21_V_per_m2": -15.5, "asymmetry": 0.0, "isotope": "197Au", "quadrupole_coupling_size_MHz": 205, "highest_NQR_line_MHz": 102}, "Bi": {"Vzz_1e21_V_per_m2": 16.7, "asymmetry": 0.0, "Vzz_axis": "along c", "isotope": "209Bi", "quadrupole_coupling_size_MHz": 170, "highest_NQR_line_MHz": 28.4}}}, "structure": {"cell": {"a": 4.575, "c": 7.017}, "sites": [["Mg", "4i", 0, 0.5, 0.2207], ["Au", "1a", 0, 0, 0], ["Bi", "1d", 0.5, 0.5, 0.5]], "relaxed_in": "r²SCAN", "starting_structure": "a calculated one from the Alexandria database"}, "ground_state": {"method": "r²SCAN", "program": "dft", "energy_above_hull_meV_per_atom": 19, "magnetic_order": "none"}, "notes_on_the_results": {"notes": ["The gradients are for atoms at rest. Vzz is the tensor's principal value of largest size. A coupling is the size of eQVzz/h, for the isotope's tabulated quadrupole moment Q (Stone, IAEA, INDC(NDS)-0833, 2021, and for Bi arXiv:2503.19488).", "At Bi, a coarser mesh of k-points changes the gradient by 7%.", "By Löwdin's projections in the DFT code, Bi's p orbital along the axis of Vzz holds 1.59 electrons, and the two across it 1.67 each on average. These counts move charge from anions to cations, so they compare only between sites with like neighbours, and to about 0.03 electron. In our tests an imbalance of under 0.2 electron followed the gradient poorly.", "The gradient at Au is less sure than the known error says. Those of linear gold(I) were 11 to 38% too small, and those of square-planar gold(III) up to 1.9 mm/s off, most of all where the measured one is near zero.", "At Mg and Au, a coarser mesh of k-points may change the gradient by up to a quarter, or by 0.04 × 10²¹ V/m² where it is small.", "Where the asymmetry is near 1, Vzz's sign and axis say little."]}, "run_times": {"this_property": ["r²SCAN single point with electric field gradients (6 atoms, 2,592 k-points): 64 s on 4 vCPUs (Intel Xeon).", "r²SCAN single point with electric field gradients on a coarser k-mesh as a check (6 atoms, 1,200 k-points): 13 s on 4 vCPUs (Intel Xeon).", "r²SCAN single point (6 atoms, 640 k-points): 14 s on 4 vCPUs (AMD EPYC).", "Together these used 6.1 vCPU-minutes."]}}